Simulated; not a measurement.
{"formula": "HgSnS", "space_group": "P3m1", "property": "infrared spectrum", "method": {"name": "r²SCAN+rVV10, from the harmonic vibrations at Γ and the Born charges, with the response to a field in r²SCAN", "program": "dft", "known_error": "In our tests of r²SCAN on 200 measured infrared and Raman lines of 41 crystals, half of the frequencies were within 1.6% and nine in ten within 7%, soft ones worst, but no intensity was compared with a measurement."}, "notes": ["By symmetry, the optical modes are 2A1 + 2E, seen in both Raman and infrared spectra.", "Only a few kinds of bond are examined in naming a mode's motion, so it may also stretch others.", "The lines are at their harmonic, transverse frequencies. Stability away from Γ wasn't calculated. Intensities are areas, averaged over directions and for a mole of the formula as it's written. A relative one has the largest as 100. Brackets give the direction of the field that is absorbed. Only the main shares of the kinetic energy are given.", "The values leave out spin–orbit coupling."], "caution": "The crystal's structure or ground state is in some doubt; see the notes after the results.", "structure": {"cell": {"a": 3.705, "c": 7.263}, "sites": [["Hg", "1a", 0, 0, 0], ["Sn", "1b", "1/3", "2/3", 0.4065], ["S", "1c", "2/3", "1/3", 0.6091]], "relaxed_in": "r²SCAN+rVV10", "starting_structure": "a calculated one from the Alexandria database"}, "values": {"infrared_active_lines": 4, "strongest_line_cm-1": 210, "its_intensity_km_per_mol": 560, "total_intensity_km_per_mol": 681, "highest_polar_longitudinal_frequency_cm-1": 325, "lines": [{"frequency_cm-1": 24, "symmetry": "E (⊥ c)", "relative_intensity": 0, "raman_active": true, "kinetic_energy": "Sn 46%, Hg 43%"}, {"frequency_cm-1": 48, "symmetry": "A1 (∥ c)", "relative_intensity": 0, "raman_active": true, "kinetic_energy": "Sn 45%, Hg 43%"}, {"frequency_cm-1": 210, "symmetry": "E (⊥ c)", "relative_intensity": 100, "raman_active": true, "kinetic_energy": "S 79%, Sn 21%", "motion": "stretches Sn–S"}, {"frequency_cm-1": 314, "symmetry": "A1 (∥ c)", "relative_intensity": 22, "raman_active": true, "kinetic_energy": "S 78%, Sn 22%", "motion": "stretches Sn–S"}]}, "ground_state": {"method": "r²SCAN+rVV10", "program": "dft", "energy_above_hull_meV_per_atom": 133, "magnetic_order": "none"}, "notes_on_the_results": {"notes": ["The Born charges, as means over directions and each element's atoms, are 0.13 for Hg, 2.28 for Sn and −2.41 for S. A line's dipole needn't follow from the mean Born charges, since their principal values run from 1.61 to 2.62 for Sn and from −2.71 to −1.81 for S.", "The remaining notes are on the crystal's structure and ground state.", "Another structure of this formula, one from Alexandria in space group P2_1/m, lies 41 meV per atom below the crystal.", "In r²SCAN+rVV10, a gap as narrow as this crystal's is often half the real one, or less."]}, "run_times": {"this_property": ["r²SCAN+rVV10 finite-difference Γ-point phonons with their ground state (3 atoms, 375 k-points): 17 s on 16 vCPUs (Intel Xeon).", "r²SCAN DFPT permittivity and Born charges with their ground state (3 atoms, 375 k-points, 882-point k-mesh for the density and further k-points of its own for the field's response): 45 s on 4 vCPUs (AMD EPYC).", "Together these used 7.5 vCPU-minutes."]}}